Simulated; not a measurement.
{"formula": "Si7C", "space_group": "P-43m", "property": "surface energy and work function", "of": {"face": "(2 1 0)", "terminations": ["half a plane of Si, with 2 Si at 0.40 Å beneath it as cut", "half a plane of Si, with Si at 0.23 Å and SiC at 0.75 Å beneath it as cut"]}, "method": {"name": "r²SCAN on a slab", "program": "dft", "known_error": "In our r²SCAN tests, work functions were 0.2 eV too low on average and up to 0.7 (37 faces of 16 crystals), and five elements' mean surface energies within 21% of measurement; compounds' are untested."}, "notes": ["The surface stress is rough: in our test on one face of a metal, it went from 0.8 to 1.9 N/m with the mesh and the thickness.", "The cut leaves half of one plane on each side, and a face that ends in a whole plane can have very different values.", "The cut breaks 10.9 Si–Si (2.32 Å) and 2.5 Si–C (2.01 Å) bonds per nm², for the two new faces together.", "The slab's two sides differ, so its energy and stress are their means, and any pair of numbers is in the order of the terminations.", "The slab is bare and stoichiometric. A learned potential (PET-OMat) chose its cut and starting positions, from which r²SCAN relaxed it, with its middle held. A reconstruction may have been missed, and no other thickness was tried."], "caution": "Some of these results are doubtful; see the notes after them.", "values": {"mean_surface_energy_J_per_m2": 1.38, "work_function_eV": [4.85, 4.64], "mean_tensile_surface_stress_averaged_over_directions_N_per_m": 2.4, "outer_atoms_move_out_from_slab_middle_A": [{"Si": -0.19}, {"Si": -0.27}]}, "structure": {"cell": {"a": 5.172}, "sites": [["Si", "3c", 0, 0.5, 0.5], ["Si", "4e", 0.2249, 0.2249, 0.2249], ["C", "1a", 0, 0, 0]], "relaxed_in": "r²SCAN", "starting_structure": "an ordered model of a disordered alloy, made by putting other elements into a structure from the Materials Project or the Crystallography Open Database and relaxing it with the learned potential PET-OMat", "slab": {"atoms": 80, "thickness_A": 11.6, "surface_cell": {"a": 5.17, "b": 23.13, "gamma": 90.0}}}, "ground_state": {"method": "r²SCAN", "program": "dft", "energy_above_hull_meV_per_atom": 261, "magnetic_order": "none"}, "notes_on_the_results": {"notes": ["Relaxing forms new Si–Si bonds of 2.37 Å in place of severed ones.", "It moves Si atoms by up to 1.8 Å, so the values are of a face that has rearranged, and may no longer end as it was cut.", "Another cut of this face gives 1.33 J/m², as the mean of its two sides."]}, "run_times": {"this_property": ["The learned potential PET-OMat, first guess at the structure, which DFT may not use (8 atoms): 11 s on 4 vCPUs (AMD EPYC).", "The learned potential PET-OMat, screening and relaxations of candidate slabs, 4 runs (at most 112 atoms): from 61 s (1 face) to 4.6 min (9 faces) on 16 vCPUs, summing to 7.9 min.", "r²SCAN relaxation in a fixed cell, 6 runs (cell with vacuum): from 17 s (24 atoms, 35 k-points, 7 steps) to 2.0 min (80 atoms, 14 k-points, 8 steps) on 16 vCPUs (AMD EPYC), summing to 5.2 min.", "r²SCAN single point, 9 runs: from 19 s (16 atoms, 858 k-points) to 98 s (80 atoms, 33 k-points, cell with vacuum) on 16 vCPUs (AMD EPYC), summing to 6.3 min.", "r²SCAN single point, 3 runs (8 atoms): from 14 s (1,573 k-points) to 39 s (1,595 k-points) on 4 vCPUs (AMD EPYC), summing to 90 s.", "r²SCAN single point with band energies, 4 runs (cell with vacuum): from 46 s (24 atoms, 121 k-points, bands at 38 k-points) to 77 s (48 atoms, 48 k-points, bands at 14 k-points) on 16 vCPUs (AMD EPYC), summing to 4.3 min.", "Together these used 6.5 vCPU-hours.", "These runs were for 6 cuts of its faces together."]}}